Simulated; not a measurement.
{"formula": "C8H6Br2Cl2CuN4", "space_group": "P2_1/c", "property": "relaxed structure and formation energy", "method": {"name": "r²SCAN+rVV10", "program": "dft", "known_error": "On molecular and organic crystals with hydrogen in our tests, none with a Hubbard U, it put 14 formation energies 0.1 eV per atom below their measured enthalpies, and made volumes 5% too small, on average. Its competing phases and elements may have used any of our builds. Put on one zero, their energies agreed within 0.13 meV per atom in nine of ten, but about one magnetic run in fifty ended in another state."}, "notes": ["The hull is built from a list of measured and predicted phases of these elements, in the same method. Most of those were relaxed by a learned potential and then loosely by DFT, which in a few left the potential's cell as it was.", "In our tests the cohesive energies of 22 transition metals missed by 0.4 eV per atom on average, and a compound carries its elements' errors in proportion.", "The formation energy leaves out zero-point energy, which matters with so much hydrogen.", "An organic compound can lie far above the hull and still keep, since its bonds change only over high barriers.", "The groups are judged by their atoms' distances, and leave out bonds to metals.", "A label such as C1 counts that element's sites, in the structure's order.", "Our list of phases has no other structure of this formula, so none was compared.", "r²SCAN binds monovalent Cu in halides too weakly against divalent Cu and the metal, by 0.3 to 0.5 eV for each Cu atom in our tests against measurement. So it makes the real CuCl, CuBr and CuI unstable, and halides with less Cu too stable.", "Its gap is called direct or indirect in the zone of the magnetic cell, which is twice as large as the crystal's primitive cell and folds its bands.", "Without a U, the gap in r²SCAN+rVV10 of a compound with moments on an open d shell can be several times too narrow.", "r²SCAN+rVV10 can choose the wrong magnetic order, or give one to a crystal that really has none."], "values": {"formation_energy_eV_per_atom": -0.064, "energy_above_hull_meV_per_atom": 286, "cohesive_energy_eV_per_atom": 4.61, "band_gap_eV": 1.13, "gap_is_direct": false, "least_direct_gap_eV": 1.21, "density_g_per_cm3": 2.48, "volume_Å3_per_atom": 13.15, "magnetic_order": "antiferromagnetic", "kind_of_order_is_decided_in_this_method": true, "net_moment_μB_per_formula_unit": 0.0, "covalent_groups_of_non_metals_per_formula_unit": {"C4H3ClN2": 2}, "dimensions_of_bonding": 1, "is_polar": false, "nearest_neighbours_Å": {"C–H": 1.08, "C–N": 1.32, "C–Cl": 1.73, "Cu–N": 2.03, "Cu–Br": 2.42}, "neighbours": {"Cu": "2 N at 2.03 Å (180° apart) and 4 Br (2 at 2.42 and 2 at 3.04 Å) [CuN₂Br₄ octahedron, uneven bonds]", "C1, C2 and C3": "1 H at 1.08 Å, 1 N at 1.33 to 1.34 Å and 1 C at 1.39 Å (N–C–C 119 to 122°)", "C4": "1 N at 1.32 Å, 1 C at 1.39 Å (N–C–C 124°) and 1 Cl at 1.73 Å", "N1": "2 C at 1.33 and 1.34 Å (118° apart) and 1 Cu at 2.03 Å", "N2": "2 C at 1.32 and 1.33 Å (116° apart)", "H1, H2 and H3": "1 C at 1.08 Å", "Br": "2 Cu at 2.42 and 3.04 Å (88° apart)", "Cl": "1 C at 1.73 Å"}, "shortest_distances_of_other_pairs_Å": {"Cu–C": 2.93, "Cu–Cu": 3.82}, "lowest_mixture_of_other_formulas": [{"formula": "C", "share_of_atoms": 0.348}, {"formula": "NH4Cl", "space_group": "P-43m", "share_of_atoms": 0.326, "formation_energy_eV_per_atom": -0.706, "structure_is_from": "the Materials Project"}, {"formula": "N2", "space_group": "P4_2/mnm", "share_of_atoms": 0.109, "formation_energy_eV_per_atom": -0.047, "structure_is_from": "the Materials Project"}, {"formula": "NH4Br3", "space_group": "Pnma", "share_of_atoms": 0.087, "formation_energy_eV_per_atom": -0.467, "structure_is_by_analogy": true}, {"formula": "CuBr2", "space_group": "C2/m", "share_of_atoms": 0.082, "formation_energy_eV_per_atom": -0.422, "structure_is_from": "the Materials Project"}, {"formula": "CuCl2", "space_group": "C2/m", "share_of_atoms": 0.049, "formation_energy_eV_per_atom": -0.804, "structure_is_from": "the Materials Project"}], "energy_above_that_mixture_meV_per_atom": 286}, "measured": ["Measured at 130 K: a = 3.874 Å, b = 10.011 Å, c = 16.142 Å and β = 97.30° (Herringer et al., Dalton transactions, 2010; COD 7024936). The relaxed volume is 2.6% smaller. In the measured cell, the relaxed fractional coordinates put every atom but H within 0.05 Å of its measured place, and every H within 0.17 Å. A measured place of H is often rough, above all where it was found with X-rays, which hardly see H and put it too near the atom that it is bonded to.", "Measured: volume 13.50 Å³/atom (130 K, diffraction)."], "structure": {"cell": {"a": 3.821, "b": 9.99, "c": 15.998, "beta": 97.86}, "sites": [["Cu", "2a", 0, 0, 0], ["C", "4e", 0.0057, 0.1236, 0.8322], ["C", "4e", 0.0133, 0.7279, 0.7257], ["C", "4e", 0.14, 0.7296, 0.0674], ["C", "4e", 0.1698, 0.6294, 0.1285], ["N", "4e", 0.0523, 0.6468, 0.5883], ["N", "4e", 0.1009, 0.6479, 0.206], ["H", "4e", 0.0434, 0.2114, 0.7105], ["H", "4e", 0.0695, 0.0225, 0.8152], ["H", "4e", 0.1867, 0.7117, 0.0032], ["Br", "4e", 0.435, 0.1324, 0.0882], ["Cl", "4e", 0.3026, 0.029, 0.6023]], "relaxed_in": "r²SCAN+rVV10", "before_relaxation": {"source": "a measured one from the Crystallography Open Database", "space_group": "P2_1/c", "cell": {"a": 3.874, "b": 10.011, "c": 16.142, "beta": 97.3}, "sites": [["Cu", "2a", 0, 0, 0], ["C", "4e", 0.008, 0.124, 0.8325], ["C", "4e", 0.0169, 0.7273, 0.7253], ["C", "4e", 0.1376, 0.7292, 0.068], ["C", "4e", 0.1696, 0.6299, 0.1287], ["N", "4e", 0.0492, 0.6467, 0.5883], ["N", "4e", 0.1058, 0.648, 0.2062], ["H", "4e", 0.0309, 0.209, 0.7196], ["H", "4e", 0.0657, 0.0366, 0.8159], ["H", "4e", 0.1782, 0.7091, 0.0126], ["Br", "4e", 0.43, 0.131, 0.0857], ["Cl", "4e", 0.3001, 0.0281, 0.6027]]}}, "notes_on_the_results": {"notes": ["DFT reaches this structure both by itself and after a learned potential has taken the relaxation's first steps. No distortion of lower symmetry was looked for, except any that an order of spins or orbitals brings, so the crystal may be unstable against one.", "Through its 2 N and 4 Br, Cu shares edges with 2 Cu. That count leaves out C and Cl.", "The strongest bonds, judged by their lengths, form chains, and the shortest contact between those is N–H at 2.45 Å. Between atoms other than H it is C–N at 3.43 Å.", "The formation energy is relative to fcc Cu, graphite, N₂ molecules, H₂ molecules, solid Br₂ and Cl₂ molecules."]}, "run_times": {"relaxation_and_ground_state": ["The learned potential PET-MAD, first guess at the structure, which DFT may not use (46 atoms): 23 s on 4 vCPUs (AMD EPYC).", "r²SCAN+rVV10 single point, 13 runs: from 8 s (46 atoms, 24 k-points, light settings) to 39 s (46 atoms, 64 k-points, spin-polarised) on 16 vCPUs (AMD EPYC), summing to 4.8 min.", "r²SCAN+rVV10 relaxation, 8 runs (spin-polarised): from 13 s (46 atoms, 20 k-points, 2 steps) to 75 s (46 atoms, 32 k-points, 10 steps) on 16 vCPUs (AMD EPYC), summing to 5.2 min.", "r²SCAN+rVV10 single point with band energies, 3 runs (92 atoms, 36 k-points, spin-polarised): from 53 s (bands at 9 k-points) to 1.8 min (bands at 35 k-points) on 16 vCPUs (AMD EPYC), summing to 4.2 min.", "Together these used 3.8 vCPU-hours."]}}